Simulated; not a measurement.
{"formula": "Sr2ZnGa3Al4", "space_group": "P-4m2", "property": "orbital make-up of the electronic states", "method": {"name": "r²SCAN, with Löwdin's projections of the states", "program": "our DFT code", "known_error": "In our tests on 61 crystals, our DFT code and VASP agreed within 0.05 eV on a centre and 1 point on a share nine times in ten, but another choice of orbitals often changes a share by 10 to 60% of itself, and typically moves a centre by 0.1 eV, or by 0.3 for an early metal's d and 0.7 for a metal's p."}, "notes": ["Our DFT code projects the states on free atoms' orbitals, made orthogonal by Löwdin's method, and our own script averages over energy, so counts and shares are approximate.", "A shell's centre is the mean energy of the middle 80% of its filled states, over all its element's atoms, and its marks are the means around their 10% and 90% points. Its count includes its share of the bonds, so a formally empty shell has one too.", "In our tests against measurement (in arXiv:1505.05245 and arXiv:2007.11150), r²SCAN put the d states of Zn and Cd 1.6 to 3.2 eV too high.", "Energies are from the Fermi level, and states are counted down to −17 eV. A shell may have gaps between its marks, so its centre is a mean and needn't be a level. Weight in a distant band can pull a mark far out, and the centre too.", "Densities of states are of both spins, and are converged to about 5%, except beside narrow peaks and in dips. Those at the Fermi level are averaged over about 0.1 eV, so beside a steep edge they take in its tail.", "The rest of the states lies in shells that aren't named, such as most elements' outer s, or in no orbital, as between the atoms. Most metals' empty p shells aren't projected on, so their neighbours' counts and shares take in part of that weight.", "The empty d shell of Sr is projected on for the shares, and not for the counts.", "The d shell of Sr is wide enough to take in part of the neighbours' states, so its weight at the Fermi level can be too high."], "values": {"filled_shells": {"Zn 3d": {"electrons_per_atom": 9.9, "centre_eV": -7.59, "lower_mark_eV": -7.8, "upper_mark_eV": -7.3}, "Ga 4s": {"electrons_per_atom": 1.1, "centre_eV": -6.9, "lower_mark_eV": -9.3, "upper_mark_eV": -2.8}, "Ga 4p": {"electrons_per_atom": 2.7, "centre_eV": -3.0, "lower_mark_eV": -6.5, "upper_mark_eV": -0.8}, "Al 3p": {"electrons_per_atom": 2.4, "centre_eV": -3.27, "lower_mark_eV": -8.0, "upper_mark_eV": -0.8}}, "states_at_the_fermi_level_per_eV_per_atom": 0.22, "mean_states_per_eV_per_atom_in_ranges_from_the_fermi_level": {"−1.5 to 0 eV": 0.35, "−0.3 to 0 eV": 0.23, "0 to 0.3 eV": 0.21, "0 to 1.5 eV": 0.31}, "shares_at_the_fermi_level_percent": {"Al 3p": 31, "Ga 4p": 28, "Sr 4d": 20, "Ga 4s": 4, "the rest": 18}, "states_at_the_fermi_level_per_eV_per_atom_of_its_element": {"Sr 4d": 0.22, "Zn 3d": 0.009, "Ga 4s": 0.027, "Ga 4p": 0.2, "Al 3p": 0.17}}, "structure": {"cell": {"a": 4.365, "c": 10.999}, "sites": [["Sr", "2g", 0, 0.5, 0.2465], ["Zn", "1a", 0, 0, 0], ["Ga", "1b", 0.5, 0.5, 0], ["Ga", "2g", 0, 0.5, 0.6366], ["Al", "1c", 0.5, 0.5, 0.5], ["Al", "1d", 0, 0, 0.5], ["Al", "2g", 0, 0.5, 0.8702]], "relaxed_in": "r²SCAN", "starting_structure": "a calculated one from the Alexandria database"}, "ground_state": {"method": "r²SCAN", "program": "our DFT code", "energy_above_hull_meV_per_atom": 31, "magnetic_order": "none"}, "notes_on_the_results": {"notes": ["Within 1.5 eV of the Fermi level the density of states, per eV and atom and averaged over about 0.1 eV, is highest (0.52) at −1.45 eV. Within 1.5 eV of the Fermi level it is lowest (0.17) at +0.65 eV."]}, "run_times": {"this_property": ["Our DFT code, r²SCAN single point with density of states, 2 runs (10 atoms, 256 k-points, 1,350-point k-mesh for the density of states): 25 to 29 s each on 16 vCPUs (AMD EPYC).", "Of these, the runs added for the analysis of the shells (methods run: r²SCAN) used 7.7 vCPU-minutes.", "Of these, the runs added for the analysis of the Fermi level (methods run: r²SCAN) used 6.7 vCPU-minutes.", "A calculation may also rest on runs that weren't added for it."]}}